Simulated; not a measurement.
{"material": "amorphous Ta₆₇Ba₃₃ oxide", "nominal_atomic_percent": {"Ba": 10.98, "O": 66.72, "Ta": 22.3}, "how_its_cells_were_made": "The learned potential PET-MAD-S 1.6 cooled 6 melts of about 99 atoms (starting temperature 4200 to 4500 K) at 91 to 99 K/ps, with its pressure corrected to DFT's, to 45% of their starting temperature, and then to 300 K in a few ps. VASP, in r²SCAN+rVV10 without spin, then relaxed each glass's atoms and volume at 0 K. Springs kept the hot anions from pairing. So fast a quench leaves more disorder than a real glass has, and the composition may really crystallise or unmix.", "cell": "Number 3 of 6. One cell's values scatter about the glass's.", "atoms_in_the_cell": {"Ba": 11, "O": 66, "Ta": 22}, "structure": {"method": "A learned potential's quench, last relaxed in r²SCAN+rVV10 by our DFT code.", "cubic_cell_side_angstrom": 11.579, "positions_angstrom": {"Ba": [[2.98, 10.44, 5.66], [7.25, 9.99, 6.81], [8.95, 4.86, 4.89], [6.27, 10.43, 2.88], [5.2, 5.05, 9.87], [3.95, 4.51, 3.29], [2.72, 8.43, 10.36], [7.03, 9.17, 11.14], [11.15, 9.66, 0.3], [2.68, 0.4, 1.43], [11.08, 7.85, 7.26]], "O": [[1.42, 4.84, 3.94], [0.4, 11.24, 4.59], [9.11, 0.34, 8.14], [7.77, 2.21, 1.35], [6.08, 4.37, 1.62], [3.06, 5.88, 0.19], [3.58, 6.47, 5.34], [11.39, 4.78, 8.57], [4.83, 7.04, 2.4], [10.46, 10.17, 6.39], [7.57, 4.97, 8.92], [1.69, 10.87, 10.74], [1.35, 11.13, 7.94], [6.94, 1.33, 7.49], [6.23, 1.99, 10.56], [9.6, 5.73, 10.48], [2.26, 7.18, 3.05], [7.67, 8.17, 8.81], [4.6, 9.1, 0.66], [1.94, 9.07, 1.14], [6.12, 5.8, 4.27], [2.51, 4.52, 9.52], [8.64, 0.14, 5.4], [0.75, 5.79, 6.25], [11.44, 1.09, 9.38], [9.7, 3.04, 10.11], [9.24, 3.33, 7.37], [8.34, 6.05, 2.71], [8.52, 9.35, 4.33], [0.33, 4.31, 11.26], [11.09, 5.23, 2.01], [4.86, 2.96, 8.28], [10.69, 2.65, 1.36], [10.53, 9.46, 2.96], [10.81, 1.32, 6.42], [2.0, 3.64, 1.67], [5.76, 0.11, 4.91], [1.38, 8.36, 5.49], [10.72, 9.8, 9.13], [5.1, 1.44, 1.89], [3.64, 9.98, 3.17], [10.42, 0.64, 0.07], [8.33, 11.03, 1.18], [7.58, 2.5, 5.37], [2.92, 4.45, 6.86], [6.59, 6.63, 0.11], [9.32, 6.03, 7.5], [7.47, 7.26, 6.07], [1.15, 1.82, 3.09], [3.78, 0.7, 9.75], [5.58, 6.36, 7.49], [0.44, 7.21, 11.04], [1.54, 2.04, 11.01], [2.15, 1.69, 5.7], [1.91, 7.01, 8.36], [9.94, 7.53, 1.19], [4.14, 3.3, 0.04], [2.05, 2.23, 8.26], [10.97, 3.1, 4.34], [6.11, 10.9, 9.18], [4.58, 2.87, 5.34], [10.15, 7.1, 4.41], [7.36, 8.23, 2.22], [5.28, 8.75, 5.39], [4.49, 0.83, 7.12], [9.88, 0.58, 3.24]], "Ta": [[10.03, 10.59, 4.46], [3.39, 2.66, 7.07], [5.48, 6.93, 5.59], [9.22, 1.01, 1.53], [5.51, 1.05, 9.03], [7.53, 6.63, 7.86], [10.85, 6.09, 0.24], [1.85, 0.66, 9.49], [10.91, 11.21, 8.04], [0.41, 3.77, 2.78], [5.92, 1.65, 5.81], [6.58, 6.41, 1.92], [9.51, 4.52, 8.89], [5.91, 2.64, 0.81], [3.42, 8.5, 2.08], [9.23, 7.89, 3.04], [2.42, 4.22, 11.43], [8.85, 1.58, 6.69], [11.18, 2.38, 11.06], [1.56, 5.27, 7.97], [1.79, 6.71, 4.82], [0.51, 1.52, 4.86]]}}, "density": {"method": "The volume that VASP's r²SCAN+rVV10 gave after the learned potential's quench.", "known_error": "It was 4% from the measured density (root mean square) in 45 oxide glasses and dense films.", "g_per_cm3": 7.0}, "thermal_conductivity": {"method": "Calculated by the harmonic theory of Allen and Feldman, in r²SCAN+rVV10 without spin, by our plane-wave PAW DFT code. That relaxed the cell's atoms again at its volume, to 0.003 eV/Å, and found its force constants by perturbation theory, at 500 eV and Γ. They were interpolated to 4×4×4 wavevectors, with the long-ranged forces of the Born charges. A mode's diffusivity sums its couplings to the others by the heat flux, and we gave that sum's delta function a Gaussian's standard deviation of 0.97 meV, which is four spacings of the lower half of the modes. The modes have Bose–Einstein statistics, and the structure is frozen at every temperature. Anharmonicity, the long free paths of sound waves, any electrons' heat and a film's interfaces are left out.", "known_error": "It usually reads low, and it failed its check on films. For about 55 bulk oxide glasses at room temperature, it gave a median 0.8 of the measured value, and 0.65 to 1.1 for eight in ten. About a quarter of those were measured as diffusivities, which we multiplied by our own heat capacities. For 19 oxide and nitride films the median was 0.8 too, but that range was 0.5 to 1.6, and it predicted the changes between one laboratory's films no better than assuming none. In–Zn and In–Ga–Zn oxides read 0.45 to 0.75, and no oxide of Hf or Zr could be checked. Other temperatures are nearly unchecked, and the cold values can be much lower still, as Si₃N₄'s was at 100 K.", "at_300_k_w_per_m_k": 0.55, "along_x_y_and_z_at_300_k_w_per_m_k": [0.564, 0.51, 0.577], "by_temperature_w_per_m_k": {"100 K": 0.319, "150 K": 0.408, "200 K": 0.472, "250 K": 0.517, "300 K": 0.55, "400 K": 0.592, "500 K": 0.616, "600 K": 0.63}}, "dielectric_response": {"method": "Perturbation theory in r²SCAN+rVV10 by our DFT code, on a shifted 2×2×2 mesh, with the ions' part from the harmonic modes at Γ. One soft mode can dominate that part in a cell.", "known_error": "These weren't themselves checked against measurements. In 356 oxide cells both constants were a median 2% above those of a method in VASP, whose static constant erred by about 25% against measured oxides. That one was 1.6 to 1.8 times too high for five of nine films with much La or Zr, and only 0.4 to 0.6 of the four highest measured constants, those of Nb₂O₅, SrTa₂O₆, LaLuO₃ and a bismuth borate.", "electronic_dielectric_constant": 3.82, "static_dielectric_constant": 16.7, "mean_born_charges_e": {"Ba": 2.86, "O": -2.35, "Ta": 5.62}}, "run_times": ["r²SCAN+rVV10 relaxation, perturbation theory with a field and Allen–Feldman sums in our DFT code (99 atoms): 626 s on 16 vCPUs (AMD EPYC)."]}